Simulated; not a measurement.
{"material": "amorphous SiO₂/largely crystalline HfO₂ with an oxide layer of 75% Ti and 25% Eu", "family": "dipole layers between amorphous silica and largely crystalline hafnia", "design": {"dopant": "Eu", "codopant": "Ti", "share": 75}, "added_cations_1e14_per_cm2": {"Eu": 1.81, "Ti": 5.44}, "method": "Learned potentials made this structure. NEP89 quenched the two films, and PET-MAD relaxed them, and then, with every mass set to 25 u, melted the middle of the stack at 5000 K, held it at 3200 K for 4.5 ps, cooled it to 1400 K in 9 ps and then to 100 K, and relaxed it. r²SCAN in VASP at 420 eV (PAW, Γ point, dipole correction) then relaxed it for up to 12 steps, towards 0.12 eV/Å. Atoms tagged 0 stayed where the potentials put them, and those tagged 2 moved as one body. A threshold shift is the vacuum step of a blank, which is the same stack with a layer of HfO₂, less this stack's. The learned potential is poor for open 4f shells, so it melted Y in place of Eu, and only the DFT relaxation tells the two apart. There Eu is trivalent, with its 4f electrons held in the core, so their levels are left out of the gap. Our DFT code has no PAW file of Eu, Gd or Yb with 4f in the core, so VASP calculated these cells. The undoped ones are our DFT code's.", "check_against_measurements": "This method missed its check: for six elements, differences between mean shifts were 0.32 V off, where 0.25 was allowed and predicting no change gives 0.44. That supports a large change's direction, and not its size. The other quantities are unchecked. No measured shift was compared for Eu. Measured with Ti alone, in other stacks: about +0.25 V for 1 nm of its oxide (Maeng et al., Applied Physics Letters 96, 082905, 2010).", "limits": "There is no silicon channel, gate metal or fixed charge, and the layer was put at the interface by hand. The potentials have no explicit long-range electrostatics. PET-MAD's energies favour large dipoles more than r²SCAN's do, so it probably exaggerates differences between layers. The slab's free faces can set its gap. The melt's height is fixed by an assumed volume for each oxide, which the added thickness mostly repeats.", "note": "This is one small glass. Its step scatters from glass to glass by 0.6 to 1.2 V, depending on the layer, so only the mean of many is a prediction. A state's shares are of its weight inside VASP's PAW spheres, and another division would give other shares.", "zero_of_the_shifts": "The blank only adds HfO₂ to HfO₂, which should shift nothing, yet its vacuum step lies 0.26 ± 0.05 V from that of the stack with no layer, for an unknown cause. So the zero of these shifts is unsure by about that much, and those from the blank were mostly more negative than the measured ones. This layer's mean shift is negative from the blank and positive from the stack with no layer, so the calculation doesn't show which way it moves a threshold.", "threshold_shift_of_all_cells_V": {"mean": -0.197, "standard_error": 0.057, "cells": 125, "mean_from_the_stack_with_no_layer": 0.061}, "left_out_of_the_mean_because": "the gap was under 0.2 eV", "r2SCAN": {"vacuum_step_hafnia_less_silica_eV": -2.448, "slab_gap_eV": 0.118, "highest_filled_state_shares": {"Si": 0.02, "O": 0.98, "Hf": 0.0, "Ti": 0.0, "Eu": 0.0}, "lowest_empty_state_shares": {"Si": 0.0, "O": 0.07, "Hf": 0.05, "Ti": 0.87, "Eu": 0.01}, "threshold_shift_V": 0.582, "largest_force_left_eV_per_angstrom": 2.752, "dopants": {"Eu": {"effective_coordination_number": 5.59, "oxygen_bond_angstrom": 2.302, "share_of_its_oxygens_on_Si": 0.5, "share_of_its_oxygens_on_Hf": 0.25}, "Ti": {"effective_coordination_number": 4.42, "oxygen_bond_angstrom": 1.881, "share_of_its_oxygens_on_Si": 0.4, "share_of_its_oxygens_on_Hf": 0.48}}, "Si_O_Si_bridges": 40, "oxygens_on_one_Si": 16, "O_O_bonds": 0}, "structure_from_the_learned_potentials": {"cell_angstrom": [10.5, 10.5, 29.0], "elements": "Si O O O O Si O Si O O O O O O O O Si O O O O Si Si O Si Si Si Si O O O O O O O O O Si O O O Si Si O O O Si O Si Si Si Si O O Si O O O O O O O Si Si O O Si Si O Si O O O O O O O Hf O O O O O O Hf Hf Hf Hf Hf Hf Hf O O Hf Hf Hf Hf Hf Hf Hf Hf Hf Hf O O O O O Hf O O O Hf O O Hf O O O O O O O O O O O O O Hf O O Hf O O O O O Hf O O O O O Ti O O O O O O O Ti O Ti Ti O O O Ti Eu O Ti O O Eu O", "tags": "00000110011001011111111110001000100000011011111001110100100101001111111022111212111212111222212111111221221221112122111222122212221122221112211211111111111111111111111", "positions_angstrom": [[9.438, 1.567, 7.319], [3.667, 6.087, 7.479], [10.252, 8.343, 5.699], [7.912, 2.169, 7.472], [0.241, 3.894, 8.6], [1.471, 7.44, 13.832], [6.571, 5.442, 14.228], [0.986, 3.529, 7.227], [6.335, 0.138, 7.234], [6.056, 6.422, 12.008], [4.669, 1.503, 14.089], [3.45, 8.221, 9.002], [4.907, 9.695, 5.342], [3.172, 5.159, 17.494], [9.073, 8.654, 8.198], [2.896, 2.056, 16.335], [2.11, 2.473, 14.929], [6.09, 2.005, 9.18], [1.621, 6.082, 9.421], [7.267, 2.879, 14.512], [3.721, 0.21, 11.99], [6.001, 7.372, 10.689], [6.547, 0.898, 10.266], [2.878, 6.591, 13.889], [0.252, 5.324, 9.453], [6.342, 1.71, 7.589], [2.511, 9.424, 8.412], [1.383, 8.343, 5.902], [1.166, 8.512, 12.618], [2.467, 2.821, 7.35], [5.47, 8.047, 7.282], [5.261, 2.635, 6.773], [8.089, 0.438, 9.978], [9.355, 0.16, 6.539], [1.267, 4.969, 6.553], [10.402, 2.577, 6.463], [9.43, 6.233, 8.939], [3.481, 10.419, 5.754], [10.253, 1.352, 8.713], [2.595, 10.157, 9.884], [5.376, 6.545, 9.467], [2.72, 5.62, 6.232], [6.573, 5.026, 12.67], [7.914, 4.545, 11.934], [2.183, 1.194, 13.944], [4.792, 8.373, 11.347], [4.417, 2.483, 16.921], [7.583, 8.795, 5.954], [6.082, 9.27, 6.418], [4.027, 9.789, 10.698], [3.584, 0.373, 13.586], [8.976, 7.672, 9.468], [2.229, 6.995, 5.468], [9.359, 2.428, 11.115], [9.071, 9.065, 6.61], [2.196, 9.582, 5.184], [4.522, 6.719, 15.866], [1.453, 8.596, 7.508], [3.56, 4.339, 5.566], [7.484, 7.815, 10.212], [3.37, 10.364, 7.394], [10.472, 0.095, 11.17], [4.518, 7.212, 8.291], [3.714, 2.834, 6.253], [5.403, 10.273, 9.983], [10.348, 4.869, 10.995], [10.356, 9.068, 11.774], [9.409, 3.9, 11.809], [5.035, 3.807, 16.208], [9.583, 1.084, 10.216], [5.819, 8.918, 17.699], [3.457, 1.497, 5.323], [0.274, 9.807, 21.79], [3.779, 2.033, 21.998], [0.41, 8.329, 17.886], [6.874, 8.142, 14.383], [8.502, 1.589, 16.771], [7.278, 0.56, 23.379], [5.536, 3.641, 20.196], [7.273, 9.806, 21.792], [5.41, 1.246, 16.914], [10.269, 5.914, 18.38], [1.958, 3.208, 20.076], [5.525, 6.967, 23.81], [7.022, 4.946, 19.657], [3.777, 0.559, 23.377], [8.756, 2.164, 18.637], [7.339, 9.09, 19.519], [1.726, 6.666, 17.937], [2.026, 8.398, 22.274], [9.026, 3.151, 22.294], [9.024, 4.525, 23.763], [2.027, 1.71, 23.814], [8.808, 7.057, 17.415], [5.526, 8.397, 22.274], [0.386, 9.639, 19.549], [1.678, 1.804, 18.24], [7.01, 0.092, 16.848], [7.022, 4.488, 15.93], [3.754, 4.444, 19.524], [3.655, 9.244, 19.599], [7.275, 5.817, 23.389], [3.775, 5.818, 23.388], [2.026, 5.722, 19.676], [9.025, 6.966, 23.809], [5.524, 9.772, 23.741], [3.431, 7.867, 18.118], [2.024, 4.525, 23.763], [5.527, 3.149, 22.295], [3.76, 2.712, 18.406], [7.471, 3.867, 18.007], [2.475, 0.295, 19.308], [0.275, 5.816, 23.387], [1.379, 5.709, 16.035], [3.774, 4.557, 21.809], [0.277, 0.56, 23.377], [7.404, 0.594, 18.958], [5.465, 3.846, 12.519], [8.925, 3.662, 20.141], [0.275, 4.558, 21.808], [5.525, 4.525, 23.763], [7.276, 4.559, 21.808], [1.953, 8.427, 20.188], [0.276, 2.035, 21.999], [9.029, 9.77, 23.742], [2.025, 6.966, 23.808], [5.487, 8.617, 20.204], [3.776, 7.281, 21.992], [0.275, 7.28, 21.991], [9.026, 8.396, 22.274], [5.242, 5.864, 18.969], [10.296, 1.011, 19.353], [2.028, 3.149, 22.294], [9.027, 1.709, 23.816], [7.275, 7.28, 21.991], [7.278, 2.035, 22.0], [9.201, 8.774, 20.189], [9.065, 5.026, 15.827], [0.337, 4.475, 19.703], [5.529, 1.71, 23.816], [2.027, 9.772, 23.743], [7.724, 6.862, 19.218], [10.093, 10.29, 14.771], [3.771, 9.806, 21.789], [5.24, 7.167, 17.5], [9.395, 7.995, 15.681], [8.292, 9.055, 17.668], [0.275, 6.309, 13.785], [3.899, 9.486, 14.273], [10.116, 8.122, 10.511], [1.55, 8.318, 15.231], [6.554, 1.33, 11.836], [0.364, 9.356, 16.09], [0.979, 0.284, 17.115], [3.188, 5.336, 15.595], [8.389, 8.971, 14.368], [7.534, 0.094, 14.919], [9.876, 3.688, 13.373], [2.781, 3.889, 14.498], [6.026, 2.297, 13.26], [4.893, 7.684, 13.783], [6.939, 6.36, 16.821], [0.035, 4.84, 14.822], [0.604, 2.874, 15.368], [9.012, 8.974, 12.669], [9.229, 1.752, 14.702], [0.145, 3.168, 18.158]]}, "structure_after_r2SCAN": {"cell_angstrom": [10.5, 10.5, 29.0], "elements": "Si O O O O Si O Si O O O O O O O O Si O O O O Si Si O Si Si Si Si O O O O O O O O O Si O O O Si Si O O O Si O Si Si Si Si O O Si O O O O O O O Si Si O O Si Si O Si O O O O O O O Hf O O O O O O Hf Hf Hf Hf Hf Hf Hf O O Hf Hf Hf Hf Hf Hf Hf Hf Hf Hf O O O O O Hf O O O Hf O O Hf O O O O O O O O O O O O O Hf O O Hf O O O O O Hf O O O O O Ti O O O O O O O Ti O Ti Ti O O O Ti Eu O Ti O O Eu O", "tags": "00000110011001011111111110001000100000011011111001110100100101001111111022111212111212111222212111111221221221112122111222122212221122221112211211111111111111111111111", "positions_angstrom": [[9.438, 1.567, 7.319], [3.667, 6.087, 7.479], [10.252, 8.343, 5.699], [7.912, 2.169, 7.472], [0.241, 3.894, 8.6], [1.353, 7.385, 13.838], [6.41, 5.354, 14.205], [0.986, 3.529, 7.227], [6.335, 0.138, 7.234], [6.056, 6.39, 11.97], [4.565, 1.462, 14.081], [3.45, 8.221, 9.002], [4.907, 9.695, 5.342], [3.081, 5.109, 17.479], [9.073, 8.654, 8.198], [2.8, 1.985, 16.296], [2.029, 2.416, 14.887], [6.088, 2.0, 9.186], [1.632, 6.099, 9.446], [7.164, 2.817, 14.49], [3.708, 0.133, 11.992], [6.005, 7.348, 10.655], [6.544, 0.866, 10.243], [2.739, 6.502, 13.884], [0.29, 5.344, 9.44], [6.342, 1.71, 7.589], [2.511, 9.424, 8.412], [1.383, 8.343, 5.902], [1.072, 8.498, 12.661], [2.467, 2.821, 7.35], [5.47, 8.047, 7.282], [5.261, 2.635, 6.773], [8.082, 0.407, 9.955], [9.355, 0.16, 6.539], [1.267, 4.969, 6.553], [10.402, 2.577, 6.463], [9.43, 6.233, 8.939], [3.481, 10.419, 5.754], [10.253, 1.352, 8.713], [2.578, 10.156, 9.879], [5.371, 6.513, 9.449], [2.72, 5.62, 6.232], [6.502, 4.976, 12.629], [7.849, 4.485, 11.925], [2.078, 1.14, 13.897], [4.801, 8.35, 11.316], [4.314, 2.38, 16.907], [7.583, 8.795, 5.954], [6.082, 9.27, 6.418], [4.011, 9.754, 10.665], [3.489, 0.323, 13.575], [8.972, 7.663, 9.452], [2.229, 6.995, 5.468], [9.31, 2.405, 11.1], [9.071, 9.065, 6.61], [2.196, 9.582, 5.184], [4.405, 6.642, 15.846], [1.453, 8.596, 7.508], [3.56, 4.339, 5.566], [7.475, 7.817, 10.193], [3.37, 10.364, 7.394], [10.43, 0.09, 11.202], [4.518, 7.212, 8.291], [3.714, 2.834, 6.253], [5.39, 10.256, 9.967], [10.3, 4.872, 10.975], [10.281, 9.059, 11.784], [9.362, 3.891, 11.756], [4.951, 3.71, 16.225], [9.571, 1.068, 10.202], [5.697, 8.844, 17.672], [3.457, 1.497, 5.323], [0.154, 9.755, 21.731], [3.658, 1.981, 21.939], [0.348, 8.306, 17.906], [6.783, 8.027, 14.456], [8.382, 1.519, 16.718], [7.157, 0.509, 23.319], [5.406, 3.565, 20.156], [7.153, 9.754, 21.732], [5.305, 1.139, 16.913], [10.147, 5.856, 18.329], [1.824, 3.148, 20.042], [5.405, 6.915, 23.75], [6.9, 4.852, 19.603], [3.656, 0.507, 23.318], [8.643, 2.081, 18.573], [7.225, 8.99, 19.459], [1.595, 6.611, 17.881], [1.905, 8.346, 22.215], [8.906, 3.099, 22.235], [8.904, 4.473, 23.704], [1.906, 1.659, 23.755], [8.655, 6.936, 17.343], [5.406, 8.345, 22.215], [0.277, 9.561, 19.552], [1.542, 1.716, 18.178], [6.921, 0.013, 16.813], [6.897, 4.402, 15.884], [3.625, 4.376, 19.455], [3.54, 9.182, 19.544], [7.154, 5.765, 23.329], [3.655, 5.766, 23.329], [1.892, 5.635, 19.6], [8.904, 6.914, 23.75], [5.404, 9.72, 23.682], [3.314, 7.765, 18.123], [1.903, 4.473, 23.704], [5.406, 3.097, 22.236], [3.63, 2.632, 18.38], [7.366, 3.782, 17.97], [2.318, 0.188, 19.219], [0.155, 5.765, 23.328], [1.258, 5.606, 16.032], [3.653, 4.505, 21.75], [0.156, 0.509, 23.318], [7.33, 0.494, 18.91], [5.391, 3.8, 12.44], [8.809, 3.558, 20.101], [0.154, 4.507, 21.748], [5.405, 4.474, 23.703], [7.156, 4.507, 21.749], [1.852, 8.365, 20.165], [0.156, 1.984, 21.939], [8.908, 9.718, 23.683], [1.904, 6.915, 23.748], [5.36, 8.556, 20.163], [3.655, 7.229, 21.933], [0.154, 7.228, 21.931], [8.906, 8.344, 22.215], [5.125, 5.762, 18.959], [10.191, 0.919, 19.264], [1.907, 3.098, 22.235], [8.906, 1.657, 23.757], [7.155, 7.228, 21.932], [7.157, 1.983, 21.94], [9.075, 8.687, 20.15], [8.915, 4.97, 15.83], [0.212, 4.408, 19.638], [5.408, 1.658, 23.757], [1.906, 9.72, 23.683], [7.588, 6.761, 19.169], [10.004, 10.135, 14.72], [3.65, 9.754, 21.73], [5.104, 7.082, 17.493], [9.315, 7.876, 15.687], [8.143, 8.93, 17.618], [0.132, 6.287, 13.791], [3.772, 9.442, 14.287], [10.08, 8.122, 10.521], [1.475, 8.204, 15.275], [6.533, 1.277, 11.825], [0.274, 9.28, 16.093], [0.867, 0.295, 16.992], [3.082, 5.268, 15.56], [8.313, 8.852, 14.359], [7.447, -0.025, 14.91], [9.803, 3.666, 13.333], [2.753, 3.807, 14.462], [5.92, 2.25, 13.218], [4.79, 7.61, 13.726], [6.794, 6.247, 16.802], [-0.105, 4.784, 14.798], [0.533, 2.846, 15.332], [8.899, 8.96, 12.639], [9.178, 1.645, 14.598], [0.022, 3.098, 18.115]]}, "run_times": ["melt and quench of 2 cells with the learned potential PET-MAD, 64 runs (167 atoms): 2,162 to 5,588 s each on 4 vCPUs (AMD EPYC, Intel Xeon).", "r²SCAN relaxation in VASP, 128 runs (167 atoms): 905 to 18,581 s each on 16 vCPUs (AMD EPYC, Intel Xeon).", "HSE06 single point in VASP, 4 runs (167 atoms): 1,545 to 2,309 s each on 16 vCPUs (AMD EPYC)."]}